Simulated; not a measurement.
{"title": "PH₃(g) → PH₂* + H*, at the two atoms of one dimer (bare Si and bare Ge) on Si₀.₇₅Ge₀.₂₅(001)-2×1, strained to the lattice of Si (−1.0%)", "sort": "dissociative adsorption", "process": "epitaxy on Si₀.₇₅Ge₀.₂₅ from the vapour, or its doping, pretreatment or contamination", "equation": "PH₃(g) → PH₂* + H*", "surface": "Si₀.₇₅Ge₀.₂₅(001)-2×1, strained to the lattice of Si (−1.0%): rows of dimers, eight to a cell. It is clean. The site is the two atoms of one dimer (Si and Ge), which are bare. In the equation, * marks a group on the surface.", "molecules": ["phosphine"], "series": [{"series": "dissociative adsorption, as the crystal changes (reaction: PH₃(g) → PH₂* + H*; face: (001)-2×1; cover of the other sites: none; strain: that of growth on Si; at the two atoms of one dimer (bare Si and bare Ge))", "what_changes": "the crystal", "here": "Si₀.₇₅Ge₀.₂₅"}, {"series": "dissociative adsorption, as the site's atoms change (reaction: PH₃(g) → PH₂* + H*; crystal: Si₀.₇₅Ge₀.₂₅; face: (001)-2×1; cover of the other sites: none; site: the two atoms of one dimer; strain: that of growth on Si)", "what_changes": "the site's atoms", "here": "at the two atoms of one dimer (bare Si and bare Ge)"}, {"series": "dissociative adsorption, as the reaction changes (crystal: Si₀.₇₅Ge₀.₂₅; face: (001)-2×1; cover of the other sites: none; strain: that of growth on Si; at the two atoms of one dimer (bare Si and bare Ge))", "what_changes": "the reaction", "here": "PH₃(g) → PH₂* + H*"}], "method": {"slab": "The slab has 7 atomic layers, and was built, before its strain, at the weighted mean of the r²SCAN+rVV10 lattice constants of Si and Ge. Its atoms are in one fixed random arrangement, apart from the site's, and other arrangements would give other values. Its lowest two layers are held, as is the underside's ending of H. The top's reconstruction and cover were chosen, and weren't tested against others. For this record DFT relaxed all but the 64 held atoms of the slab's 144 (Ge₂₈Si₈₄H₃₂), in a periodic cell of 15.37 by 15.37 Å at 90° (2.36 nm²) that is 25 Å high.", "dft": "Plane-wave PAW DFT in our DFT code, with a cutoff of 510 eV (around which the plane waves fade out), the single k-point (0.25, 0.25), Gaussian smearing of 0.02 eV and a dipole correction. Each gas is one molecule in a box, at the same cutoff. Structures were converged on r²SCAN+rVV10's own forces, to 0.03 eV/Å unless a doubt says otherwise, by our optimiser, in which a learned potential only chooses the next point. Each energy is then a single point with a search for lower electronic states, magnetic ones included. The values in HSE06-D3(BJ), rev-vdW-DF2 and RPBE are such single points on r²SCAN+rVV10's structures, and not those methods' own minima or saddles. RPBE has no dispersion term, so can put a state that dispersion binds, as it does a large adsorbed molecule, far too high.", "search": "Paths were searched with the potential PET-MAD (PET-MAD-S 1.6, learned from r²SCAN without spin), with D3(BJ) added. From 2 choices of reacting atoms it relaxed 198 poses with the bonds half made, tried to climb from 21 of them to saddles, and drove the bonds from 20 other starts, and found 36 paths, repeats included. The choices were of these sorts: PH₂ goes to the Si atom and H to the Ge atom; PH₂ goes to the Ge atom and H to the Si atom. Some of those tries were on this slab with its other bare atoms of group IV capped by H, since the potential can let them catch the fragments. A saddle from there was only a first guess on the bare slab. 3 of the lowest paths were then tried in DFT. The record gives one that runs downhill from the gas if there is one, and otherwise the lowest, preferring those without side reactions. Each saddle has a negative curvature in DFT, and was followed down on both sides. A lower path, or another reaction altogether, may exist. Any barrier between the gas and the path's start wasn't searched for in DFT.", "zero_point_terms": "They are harmonic, from the vibrations of 10 atoms at and around the reacting bonds, with all the others held. Each is for r²SCAN+rVV10's own states, and needn't suit a method whose value is between others.", "warnings": "The optimiser's points go through the program's interface for dynamics, which can warn of a trajectory's energy whenever the search jumps to an unrelated structure. A real change of electronic state at a given structure shows against its single point, and is then listed as a doubt."}, "known_errors": ["This sort of step missed our check against measurements. Against 3 measured activation energies of hydrides' and HCl's sticking on Si(001) and Ge(001), with zero-point terms added and the lowest of our mechanisms for each, r²SCAN+rVV10 was off by 0.33 eV on average (98% of their mean size), and too low in each. On the same structures the error was 0.26 eV (77%) in HSE06-D3(BJ), 0.21 eV (62%) in rev-vdW-DF2, 0.19 eV (57%) in RPBE. An apparent activation energy of sticking is only a rough measure of the saddle's energy from the gas.", "In 94 random steps of this kind, a second search with two to four times the tries found a path more than 0.1 eV lower, or one with no barrier, in 6, where barriers averaged 1.0 eV. Six slower ones hadn't ended, and neither search can find a mechanism that wasn't among its routes.", "On our structures, mostly of non-metals, VASP's single points repeated 133 of r²SCAN+rVV10's barriers to 0.008 eV on average (1% of their mean size), and 159 reaction energies to 0.012 eV (1%). A finer k-mesh moved such values by under 0.01 eV on average (under 1%), and by 0.17 eV at most.", "Energies are electronic ones, extrapolated to no smearing, with no zero-point, thermal or entropy terms and no spin–orbit coupling. They hold for this slab and coverage, and the slab's size wasn't varied for this case."], "reacting_bonds": {"site_and_mechanism": "PH₂ goes to the Si atom and H to the Ge atom", "bonds_to_form": ["P145–Si11", "H146–Ge12"], "bonds_to_break": ["P145–H146"]}, "outcome": "One saddle was found on the path.", "values": [{"quantity": "barrier", "definition": "The energy of the saddle less that of the path's start.", "eV": {"r²SCAN+rVV10": 0.88, "HSE06-D3(BJ)": 1.0, "rev-vdW-DF2": 0.88, "RPBE": 0.87}, "agreement": "The slab's 3 methods with dispersion span 0.12 eV, or 14% of r²SCAN+rVV10's value.", "zero_point_term_to_add_eV": {"r²SCAN+rVV10": -0.11}}, {"quantity": "saddle's energy from the gas", "definition": "The energy of the saddle less that of the reactants apart. It's negative where the saddle lies below the gas's level.", "eV": {"r²SCAN+rVV10": -0.43, "HSE06-D3(BJ)": -0.41, "rev-vdW-DF2": -0.23, "RPBE": 0.19}, "agreement": "The slab's 3 methods with dispersion agree on the sign, and span 0.20 eV, or 47% of r²SCAN+rVV10's value. RPBE, without dispersion, has the opposite sign to r²SCAN+rVV10.", "zero_point_term_to_add_eV": {"r²SCAN+rVV10": -0.01}}, {"quantity": "reverse barrier", "definition": "The energy of the saddle less that of the path's end.", "eV": {"r²SCAN+rVV10": 1.47, "HSE06-D3(BJ)": 1.53, "rev-vdW-DF2": 1.35, "RPBE": 1.37}, "agreement": "The slab's 3 methods with dispersion span 0.18 eV, or 12% of r²SCAN+rVV10's value.", "zero_point_term_to_add_eV": {"r²SCAN+rVV10": -0.06}}, {"quantity": "adsorption energy", "definition": "The energy of the path's start less that of the reactants apart. It's negative where the gas binds. In that state Si11–P145 formed already, though none of the step's bonds has parted. Only places near the reacting sites were searched.", "eV": {"r²SCAN+rVV10": -1.3, "HSE06-D3(BJ)": -1.41, "rev-vdW-DF2": -1.11, "RPBE": -0.67}, "agreement": "The slab's 3 methods with dispersion agree on the sign, and span 0.30 eV, or 23% of r²SCAN+rVV10's value. RPBE, without dispersion, has the same sign as r²SCAN+rVV10.", "zero_point_term_to_add_eV": {"r²SCAN+rVV10": 0.1}}, {"quantity": "reaction energy", "definition": "The energy of the path's end less that of the reactants apart. It's negative where the step releases energy. The product is the minimum in which this path ends, and may not be the lowest.", "eV": {"r²SCAN+rVV10": -1.89, "HSE06-D3(BJ)": -1.94, "rev-vdW-DF2": -1.58, "RPBE": -1.18}, "agreement": "The slab's 3 methods with dispersion agree on the sign, and span 0.36 eV, or 19% of r²SCAN+rVV10's value. RPBE, without dispersion, has the same sign as r²SCAN+rVV10.", "zero_point_term_to_add_eV": {"r²SCAN+rVV10": 0.05}}], "rate_constants": {"about": "log₁₀ of rates in s⁻¹ over one saddle at one site, by harmonic transition-state theory. Each takes its method's energies, and r²SCAN+rVV10's quantum vibrations of the atoms that the zero-point terms cover, with those under 50 cm⁻¹ raised to that. The spread is that of the methods with dispersion. It isn't the whole error, since tunnelling, other paths, anharmonic motion and the other atoms' entropy are left out. None is given where a barrier is too low for the theory, or from a molecule that the method binds by under 3kT. They haven't been checked against measurements, and aren't rates of growth or etching.", "tables": [{"of": "From the gas over the saddle. It's for a free site and an ideal gas at 1 Torr, and holds while adsorbed molecules mostly desorb again. None is given where they would mostly fill the site.", "rates": [{"celsius": 400, "log10_per_second": {"r²SCAN+rVV10": null, "HSE06-D3(BJ)": null, "rev-vdW-DF2": 3.6, "RPBE": 0.4}}, {"celsius": 600, "log10_per_second": {"r²SCAN+rVV10": 4.5, "HSE06-D3(BJ)": 4.4, "rev-vdW-DF2": 3.3, "RPBE": 0.9}, "spread_in_decades": 1.2}, {"celsius": 800, "log10_per_second": {"r²SCAN+rVV10": 4.1, "HSE06-D3(BJ)": 4.1, "rev-vdW-DF2": 3.2, "RPBE": 1.2}, "spread_in_decades": 0.9}, {"celsius": 1000, "log10_per_second": {"r²SCAN+rVV10": 3.9, "HSE06-D3(BJ)": 3.9, "rev-vdW-DF2": 3.1, "RPBE": 1.5}, "spread_in_decades": 0.8}]}, {"of": "From the path's start over the saddle. The molecule can desorb instead, so this doesn't rank gases by how readily they react.", "rates": [{"celsius": 400, "log10_per_second": {"r²SCAN+rVV10": 6.6, "HSE06-D3(BJ)": 5.6, "rev-vdW-DF2": 6.5, "RPBE": 6.6}, "spread_in_decades": 1.0}, {"celsius": 600, "log10_per_second": {"r²SCAN+rVV10": 8.0, "HSE06-D3(BJ)": 7.2, "rev-vdW-DF2": 7.9, "RPBE": 8.0}, "spread_in_decades": 0.8}, {"celsius": 800, "log10_per_second": {"r²SCAN+rVV10": 8.8, "HSE06-D3(BJ)": 8.2, "rev-vdW-DF2": 8.8, "RPBE": 8.9}, "spread_in_decades": 0.6}, {"celsius": 1000, "log10_per_second": {"r²SCAN+rVV10": 9.4, "HSE06-D3(BJ)": 8.9, "rev-vdW-DF2": 9.4, "RPBE": 9.5}, "spread_in_decades": 0.5}]}, {"of": "Backwards from the path's end over the saddle.", "rates": [{"celsius": 400, "log10_per_second": {"r²SCAN+rVV10": 2.1, "HSE06-D3(BJ)": 1.6, "rev-vdW-DF2": 3.0, "RPBE": 2.8}, "spread_in_decades": 1.4}, {"celsius": 600, "log10_per_second": {"r²SCAN+rVV10": 4.6, "HSE06-D3(BJ)": 4.2, "rev-vdW-DF2": 5.2, "RPBE": 5.1}, "spread_in_decades": 1.0}, {"celsius": 800, "log10_per_second": {"r²SCAN+rVV10": 6.1, "HSE06-D3(BJ)": 5.8, "rev-vdW-DF2": 6.7, "RPBE": 6.5}, "spread_in_decades": 0.9}, {"celsius": 1000, "log10_per_second": {"r²SCAN+rVV10": 7.2, "HSE06-D3(BJ)": 6.9, "rev-vdW-DF2": 7.6, "RPBE": 7.5}, "spread_in_decades": 0.7}]}]}, "notes": ["HSE06-D3(BJ)'s values are less sure, since the program warned of the surface before the step, the path's start, the saddle and the path's end (dispersion reference change)."], "states": {"about": "All of these are r²SCAN+rVV10's, unless a key names another method. An atom's number is its place in the cell, and a bonded neighbour is any atom within about 1.3 times the sum of the covalent radii, which at a saddle can be a mere contact. Energies count from the surface before the step, with any arriving gas far away. An imaginary wavenumber is from DFT's curvature along a direction that the optimiser's model gave, so its size is a lower limit. Stiff vibrations are the harmonic ones above 1300 cm⁻¹, of the atoms around the reacting bonds alone. Bader's charges are left out where their basins were doubtful, and on a slab with covalent bonds between like atoms, where their signs can mislead. Löwdin's are on another scale, and are too positive by the electrons that their orbitals miss, as their mean shows. A slab's gap and edges are those of the whole thin slab at its k-points, surface states and underside included, so they aren't the material's own. Those points omit Γ, so they can overstate even the slab's gap, and serve only to compare states. Where a molecule has no bound empty level, its LUMO is a state of its box. The dipole is the whole cell's, and is positive where its positive end is on top.", "in_order": [{"state": "the surface before the step", "is": "a minimum", "bonded_neighbours_Å": {"Si11": "Si27 2.32, Ge23 2.35, Ge12 2.43", "Ge12": "Si11 2.43, Si28 2.46, Si24 2.47"}, "loewdin_charges_e": {"Si11": 0.28, "Ge12": -0.16, "mean of all atoms": 0.04}, "gap_eV": {"r²SCAN+rVV10": 0.7, "HSE06-D3(BJ)": 1.08}, "band_edges_from_the_vacuum_eV": {"r²SCAN+rVV10": {"highest_filled": -5.33, "lowest_empty": -4.63}, "HSE06-D3(BJ)": {"highest_filled": -5.48, "lowest_empty": -4.4}}, "dipole_e_Å": -0.25}, {"state": "the arriving gas", "is": "a molecule of PH₃", "lengths_Å": {"P145–H146": 1.42}, "stiff_vibrations_per_cm": [2395, 2403, 2405], "bonded_neighbours_Å": {"P145": "H146 1.42, H147 1.42, H148 1.42", "H146": "P145 1.42"}, "loewdin_charges_e": {"P145": 0.06, "H146": 0.04, "mean of all atoms": 0.05}, "homo_lumo_gap_eV": {"r²SCAN+rVV10": 6.77, "HSE06-D3(BJ)": 6.92}}, {"state": "the path's start", "is": "a minimum", "energy_eV": -1.3, "lengths_Å": {"P145–Si11": 2.29, "H146–Ge12": 4.19, "P145–H146": 1.41}, "stiff_vibrations_per_cm": [2358, 2453, 2466], "bonded_neighbours_Å": {"Si11": "P145 2.29, Si27 2.34, Ge23 2.39, Ge12 2.50", "Ge12": "Si28 2.47, Si24 2.47, Si11 2.50", "P145": "H148 1.41, H146 1.41, H147 1.42, Si11 2.29", "H146": "P145 1.41"}, "loewdin_charges_e": {"Si11": 0.12, "Ge12": -0.21, "P145": 0.47, "H146": 0.08, "mean of all atoms": 0.04}, "gap_eV": {"r²SCAN+rVV10": 0.72, "HSE06-D3(BJ)": 1.11}, "dipole_e_Å": 0.24}, {"state": "the saddle", "is": "a saddle", "energy_eV": -0.43, "lengths_Å": {"P145–Si11": 2.28, "H146–Ge12": 1.97, "P145–H146": 1.63}, "angles_deg": {"H146–P145–Si11": 86, "P145–H146–Ge12": 117}, "imaginary_wavenumber_per_cm": 905, "stiff_vibrations_per_cm": [1322, 2304, 2432], "bonded_neighbours_Å": {"Si11": "P145 2.28, Si27 2.33, Ge23 2.37, Ge12 2.47", "Ge12": "H146 1.97, Si28 2.42, Si24 2.42, Si11 2.47", "P145": "H148 1.41, H147 1.43, H146 1.63, Si11 2.28", "H146": "P145 1.63, Ge12 1.97"}, "loewdin_charges_e": {"Si11": 0.12, "Ge12": -0.17, "P145": 0.25, "H146": 0.06, "mean of all atoms": 0.04}, "gap_eV": {"r²SCAN+rVV10": 0.74, "HSE06-D3(BJ)": 1.12}, "dipole_e_Å": 0.09}, {"state": "the path's end", "is": "a minimum", "energy_eV": -1.89, "lengths_Å": {"P145–Si11": 2.27, "H146–Ge12": 1.53, "P145–H146": 3.88}, "stiff_vibrations_per_cm": [2070, 2342, 2358], "bonded_neighbours_Å": {"Si11": "P145 2.27, Si27 2.35, Ge23 2.39, Ge12 2.44", "Ge12": "H146 1.53, Si28 2.40, Si24 2.40, Si11 2.44", "P145": "H148 1.42, H147 1.43, Si11 2.27", "H146": "Ge12 1.53"}, "loewdin_charges_e": {"Si11": 0.19, "Ge12": 0.04, "P145": 0.0, "H146": -0.01, "mean of all atoms": 0.04}, "gap_eV": {"r²SCAN+rVV10": 0.73, "HSE06-D3(BJ)": 1.11}, "dipole_e_Å": -0.24}]}, "structures": {"about": "Positions in Å of the reacting groups and the atoms that hold them, with the vacuum along +z. The slab is periodic in its plane, so two bonded atoms may be printed a cell apart. The minima and saddles are r²SCAN+rVV10's.", "the path's start": "Si11 8.55 7.74 14.96; Ge12 10.97 7.69 15.59; Ge23 7.81 5.70 13.97; Si24 11.42 5.86 13.98; Si27 7.86 9.72 13.92; Si28 11.42 9.49 13.96; P145 7.38 7.74 16.92; H146 7.55 6.59 17.73; H147 5.97 7.79 16.77; H148 7.63 8.78 17.84", "the saddle": "Si11 8.41 7.73 15.00; Ge12 10.86 7.69 15.35; Ge23 7.79 5.67 13.99; Si24 11.43 5.80 13.94; Si27 7.84 9.73 13.95; Si28 11.46 9.56 13.94; P145 8.46 7.68 17.27; H146 10.06 7.39 17.12; H147 7.32 7.29 18.03; H148 8.56 9.04 17.64", "the path's end": "Si11 8.33 7.75 15.18; Ge12 10.77 7.68 15.20; Ge23 7.81 5.73 14.00; Si24 11.43 5.76 13.92; Si27 7.85 9.69 13.95; Si28 11.44 9.59 13.90; P145 7.59 7.63 17.32; H146 11.40 7.70 16.60; H147 6.23 7.83 16.94; H148 7.81 9.02 17.57"}, "run_times": ["relaxations with the learned potential PET-MAD and D3(BJ) (144 atoms): 68 s on 8 vCPUs (Intel Xeon).", "r²SCAN+rVV10 relaxation in our DFT code, with the learned potential PET-MAD choosing the steps, 4 runs (144 to 148 atoms): 75 to 238 s each on 16 vCPUs (AMD EPYC).", "r²SCAN+rVV10 single point in our DFT code, with a search for lower electronic states, 7 runs (144 to 148 atoms): 207 to 322 s each on 16 vCPUs (AMD EPYC, Intel Xeon).", "search for the step's paths with the learned potential PET-MAD and D3(BJ), 2 runs (148 to 162 atoms): 2,067 to 3,868 s each on 16 vCPUs (AMD EPYC, Intel Xeon).", "r²SCAN+rVV10 relaxation of a molecule in our DFT code, with the learned potential PET-MAD choosing the steps, 2 runs (4 atoms): 12 to 22 s each on 8 vCPUs (AMD EPYC).", "r²SCAN+rVV10 single point of a molecule in our DFT code, with a search for lower electronic states (4 atoms): 16 s on 8 vCPUs (AMD EPYC).", "r²SCAN+rVV10 search for saddles and their ends in our DFT code, with the learned potential PET-MAD choosing the steps (148 atoms): 1,502 s on 16 vCPUs (AMD EPYC).", "rev-vdW-DF2 single point of a molecule in our DFT code, with a search for lower electronic states (4 atoms): 9 s on 8 vCPUs (AMD EPYC).", "RPBE single point of a molecule in our DFT code, with a search for lower electronic states (4 atoms): 6 s on 8 vCPUs (AMD EPYC).", "HSE06-D3(BJ) single point of a molecule in our DFT code, with a search for lower electronic states (4 atoms): 10 s on 8 vCPUs (AMD EPYC).", "rev-vdW-DF2 single point in our DFT code, with a search for lower electronic states (144 atoms): 108 s on 16 vCPUs (AMD EPYC).", "RPBE single point in our DFT code, with a search for lower electronic states (144 atoms): 105 s on 16 vCPUs (AMD EPYC).", "HSE06-D3(BJ) single point in our DFT code, with a search for lower electronic states (144 atoms): 26 s on one H200.", "rev-vdW-DF2 single points on 3 structures in our DFT code, with a search for lower electronic states (148 atoms): 374 s on 16 vCPUs (AMD EPYC).", "RPBE single points on 3 structures in our DFT code, with a search for lower electronic states (148 atoms): 334 s on 16 vCPUs (Intel Xeon).", "HSE06-D3(BJ) single points on 3 structures in our DFT code, with a search for lower electronic states (148 atoms): 83 s on one H200.", "r²SCAN+rVV10 force constants by finite differences in our DFT code, 4 runs (144 to 148 atoms): 808 to 1,455 s each on 16 vCPUs (AMD EPYC, Intel Xeon).", "r²SCAN+rVV10 force constants by finite differences in our DFT code (4 atoms): 36 s on 8 vCPUs (AMD EPYC)."]}